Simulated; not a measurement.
{"formula": "PdIn6Bi2", "space_group": "P-62m", "property": "band gap", "method": {"name": "HSE06, without phonons or spin–orbit coupling, but for the values that name the coupling", "program": "dft", "known_error": "In our tests HSE06 closed several narrow gaps, of up to 0.3 eV, and an optical one of 0.75 eV. A zero can also be false where the real crystal has a lower symmetry."}, "values": {"band_gap_eV": 0.0, "band_gap_with_spin_orbit_eV": 0.0}, "structure": {"cell": {"a": 7.977, "c": 4.259}, "sites": [["Pd", "1a", 0, 0, 0], ["In", "3f", 0.3622, 0, 0], ["In", "3g", 0.7651, 0, 0.5], ["Bi", "2d", "1/3", "2/3", 0.5]], "relaxed_in": "r²SCAN+rVV10", "starting_structure": "a calculated one from the Alexandria database"}, "ground_state": {"method": "r²SCAN+rVV10", "program": "dft", "energy_above_hull_meV_per_atom": 72, "band_gap_eV": 0.0, "band_gap_with_spin_orbit_eV": 0.0, "magnetic_order": "none"}, "notes_on_the_results": {"notes": ["When HSE06 is made self-consistent with spin–orbit coupling, there is still no gap."]}, "run_times": {"this_property": ["HSE06 single point with band energies (9 atoms, 112 k-points, bands at 8 k-points): 79 s on 16 vCPUs (AMD EPYC).", "r²SCAN+SOC single point with band energies (9 atoms, 200 k-points, with a search for the band edges over many further k-points): 21 s on 16 vCPUs (AMD EPYC).", "HSE06+SOC single point with band energies (9 atoms, 112 k-points, bands at 4 k-points): 5.0 min on 32 vCPUs (AMD EPYC).", "r²SCAN single point, 2 runs (9 atoms): 8 s (54 k-points) and 26 s (588 k-points) on 4 vCPUs (Intel Xeon).", "r²SCAN single point with band energies (9 atoms, 225 k-points, bands at 120 k-points): 13 s on 16 vCPUs (AMD EPYC).", "Together these used 3.2 vCPU-hours."]}}